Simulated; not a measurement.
{"formula": "MnCo5Al4", "space_group": "P4/mmm", "property": "magnetic ground state among collinear orders", "method": {"name": "r²SCAN", "program": "dft", "known_error": "On metals of V to Ni other than oxides and halides in our tests, it told rightly whether a magnet has a net moment or is an antiferromagnet in 82 of 96, made strong magnets' net moments 14% too large on average, and gave moments to 13 of 22 that have no magnetic order. Its competing phases and elements may have used one too. Put on one zero, their energies agreed within 0.13 meV per atom in nine of ten, but about one magnetic run in fifty ended in another state."}, "notes": ["The moments are spins alone, and a site's is that within a sphere whose radius is about 0.4 of its atom's shortest bond.", "A label such as Co1 counts that element's sites, in the structure's order.", "The polarisation is averaged over about 0.1 eV.", "Moments that are too large can reverse the polarisation's sign, as they do in iron.", "r²SCAN puts the magnetic metals Cr, Fe and Co too low in energy beside many of their compounds, so one that has been made can seem unstable, most of all where that element is among its competing phases.", "In our tests r²SCAN made most magnetic metals' net moments too large, a few by over half. A weak moment can be several times too large, and even a large one may not be real."], "caution": "Some of these results are doubtful; see the notes after them.", "values": {"magnetic_order": "ferrimagnetic", "kind_of_order_is_decided_in_this_method": false, "net_moment_μB_per_formula_unit": 4.79, "magnetisation_T": 0.49, "site_moments_μB": {"Mn": 3.17, "Co1": 0.28, "Co2": 1.11, "Co3": -0.27, "Al1": -0.04}, "spin_polarisation_at_fermi_level_percent": 40, "list_of_orders": [{"order": "parallel spins on Mn and Co2 with Co3 opposed", "energy_meV_per_magnetic_atom": 0}, {"order": "spins opposed in none of the Co2–Mn pairs at 2.47 Å, none of the Co2–Co2 pairs at 2.85 Å and all at 11.27 Å", "energy_meV_per_magnetic_atom": 1.6}, {"order": "spins opposed in 1/4 of the Co2–Mn pairs at 2.47 Å, 2/5 of the Co2–Co2 pairs at 2.85 Å and none at 11.27 Å", "energy_meV_per_magnetic_atom": 83}]}, "structure": {"cell": {"a": 2.844, "c": 14.126}, "sites": [["Mn", "1a", 0, 0, 0], ["Co", "1d", 0.5, 0.5, 0.5], ["Co", "2h", 0.5, 0.5, 0.1012], ["Co", "2h", 0.5, 0.5, 0.3014], ["Al", "2g", 0, 0, 0.1986], ["Al", "2g", 0, 0, 0.4001]], "relaxed_in": "r²SCAN", "starting_structure": "a calculated one from the Alexandria database"}, "ground_state": {"method": "r²SCAN", "program": "dft", "energy_above_hull_meV_per_atom": 16}, "notes_on_the_results": {"notes": ["By their coarse meshes of k-points, the list's energies can be several meV off.", "The magnetic order is undecided, since the lowest states are too close to rank with confidence. One of them has opposed spins and no net moment, and the values are for another.", "No state is clearly lower than this one, of those found from 14 collinear starts. The list's distances and energies, per magnetic atom, are from rougher runs with fewer k-points, on the structure relaxed from parallel spins. With the two compared states relaxed and with the full k-points, the best other state lies 0.2 meV per magnetic atom lower. That is so slight that the state that parallel spins led to is shown by convention. The list leaves out further states, from +147 up. The atoms that count as magnetic here are all of the Mn and 2/5 of the Co."]}}